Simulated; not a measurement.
{"formula": "Sr2Pt3AuGe4", "space_group": "P-4m2", "property": "electric field gradients and quadrupole couplings", "method": {"name": "r²SCAN", "program": "dft", "known_error": "These runs use's own PAW data, which differ from the ground state's."}, "notes": ["The gradients are for atoms at rest. Vzz is the tensor's principal value of largest size. A coupling is the size of eQVzz/h, for the isotope's tabulated quadrupole moment Q (Stone, IAEA, INDC(NDS)-0833, 2021). A site's number counts its element's sites in the structure's order.", "Spin–orbit coupling is left out, which can move the gradients at and beside Pt and Au. In our tests it moved some heavy elements' by next to nothing, and Bi's in Bi₂Se₃ by over half."], "caution": "Some of these results are doubtful; see the notes after them.", "structure": {"cell": {"a": 4.467, "c": 10.054}, "sites": [["Sr", "2g", 0, 0.5, 0.2539], ["Pt", "1a", 0, 0, 0], ["Pt", "2g", 0, 0.5, 0.6183], ["Au", "1b", 0.5, 0.5, 0], ["Ge", "1c", 0.5, 0.5, 0.5], ["Ge", "1d", 0, 0, 0.5], ["Ge", "2g", 0, 0.5, 0.8682]], "relaxed_in": "r²SCAN", "starting_structure": "a calculated one from the Alexandria database"}, "values": {"sites": {"Sr": {"Vzz_1e21_V_per_m2": 0.94, "asymmetry": 0.83, "isotope": "87Sr", "quadrupole_coupling_size_MHz": 6.9, "highest_NQR_line_MHz": 1.08}, "Pt1": {"Vzz_1e21_V_per_m2": 6.62, "asymmetry": 0.0}, "Pt2": {"Vzz_1e21_V_per_m2": null}, "Au": {"Vzz_1e21_V_per_m2": 7.58, "asymmetry": 0.0, "Vzz_axis": "along c", "isotope": "197Au", "quadrupole_coupling_size_MHz": 100, "highest_NQR_line_MHz": 50.1}, "Ge1": {"Vzz_1e21_V_per_m2": -6.71, "asymmetry": 0.0, "isotope": "73Ge", "quadrupole_coupling_size_MHz": 31.8, "highest_NQR_line_MHz": 5.3}, "Ge2": {"Vzz_1e21_V_per_m2": -7.07, "asymmetry": 0.0, "isotope": "73Ge", "quadrupole_coupling_size_MHz": 33.5, "highest_NQR_line_MHz": 5.58}, "Ge3": {"Vzz_1e21_V_per_m2": 1.26, "asymmetry": 0.38, "isotope": "73Ge", "quadrupole_coupling_size_MHz": 5.99, "highest_NQR_line_MHz": 0.986}}}, "ground_state": {"method": "r²SCAN", "program": "dft", "energy_above_hull_meV_per_atom": 6, "magnetic_order": "none"}, "notes_on_the_results": {"notes": ["In 10²¹ V/m², Vzz comes out as +1.01 (asymmetry 0.29) at Pt2. That isn't given as a value, since it changes much with the k-points.", "By Löwdin's projections in the DFT code, Au's d orbitals hold 9.58 electrons, and dxy + dx²−y² − (dxz + dyz)/2 − dz² is 0.00, with z along the axis of Vzz. These counts move charge from anions to cations, so they compare only between sites with like neighbours, and to about 0.03 electron. A positive imbalance makes Vzz more positive, but uneven p orbitals, which aren't counted, often outweigh it.", "The gradient at Pt1 is what is left of large parts that cancel.", "The gradient at Au is less sure than the known error says. Those of linear gold(I) were 11 to 38% too small, and those of square-planar gold(III) up to 1.9 mm/s off, most of all where the measured one is near zero.", "At Sr, Pt1, Ge1, Ge2 and Ge3, a coarser mesh of k-points may change the gradient by up to a quarter, or by 0.04 × 10²¹ V/m² where it is small.", "We haven't compared a gradient at Pt1 with measurement, so the known error doesn't cover it.", "Where the asymmetry is near 1, Vzz's sign and axis say little."]}, "run_times": {"this_property": ["r²SCAN single point with electric field gradients (10 atoms, 1,960 k-points): 2.8 min on 4 vCPUs (Intel Xeon).", "r²SCAN single point with electric field gradients on a coarser k-mesh as a check (10 atoms, 968 k-points): 48 s on 4 vCPUs (Intel Xeon).", "r²SCAN single point (10 atoms, 432 k-points): 46 s on 4 vCPUs (AMD EPYC).", "Together these used 18 vCPU-minutes."]}}